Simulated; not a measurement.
{"formula": "GaSbO4", "space_group": "Cmmm", "property": "relaxed structure and formation energy", "method": {"name": "r²SCAN", "program": "dft", "known_error": "On oxides and halides in our tests, it missed measured formation enthalpies by 0.07 eV per atom and volumes by 1% on average. Its competing phases and elements may have used one too. Put on one zero, their energies agreed within 0.13 meV per atom in nine of ten, but about one magnetic run in fifty ended in another state."}, "notes": ["A learned potential took the relaxation's first steps, and DFT finished it. No distortion of lower symmetry was looked for, except any that an order of spins or orbitals brings, so the crystal may be unstable against one.", "The values with spin–orbit coupling rest on a further run, with no atom moved. All the others leave it out.", "The hull is built from a list of measured and predicted phases of these elements, in the same method. Most of those were relaxed by a learned potential and then loosely by DFT, which in a few left the potential's cell as it was.", "A label such as O1 counts that element's sites, in the structure's order.", "The formation energy is relative to α-Ga, rhombohedral Sb and O₂ molecules.", "The relaxed crystal is itself among the listed phases, one from the Materials Project.", "The gap in r²SCAN is typically 20 to 30% too narrow, by our tests."], "values": {"formation_energy_eV_per_atom": -1.794, "energy_above_hull_meV_per_atom": 0, "cohesive_energy_eV_per_atom": 4.59, "band_gap_eV": 1.93, "gap_is_direct": true, "least_direct_gap_eV": 1.93, "density_g_per_cm3": 6.56, "volume_Å3_per_atom": 10.77, "magnetic_order": "none", "formation_energy_with_spin_orbit_eV_per_atom": -1.787, "band_gap_with_spin_orbit_eV": 1.94, "least_direct_gap_with_spin_orbit_eV": 1.94, "dimensions_of_bonding": 3, "is_polar": false, "nearest_neighbours_Å": {"Sb–O": 1.96, "Ga–O": 1.97}, "neighbours": {"Ga": "6 O (4 at 1.97 and 2 at 2.02 Å) [GaO₆ octahedron, angles 78 to 102°]", "Sb": "6 O (2 at 1.96 and 4 at 2.00 Å) [SbO₆ octahedron, angles 80 to 100°]", "O1": "1 Sb at 1.96 Å and 2 Ga at 1.97 Å", "O2": "2 Sb at 2.00 Å and 1 Ga at 2.02 Å"}, "shortest_distances_of_other_pairs_Å": {"Ga–Ga": 3.06, "Sb–Sb": 3.06, "Ga–Sb": 3.54}, "lowest_mixture_of_other_formulas": [{"formula": "Sb2O5", "space_group": "C2/c", "share_of_atoms": 0.583, "formation_energy_eV_per_atom": -1.415}, {"formula": "Ga2O3", "space_group": "C2/m", "share_of_atoms": 0.417, "formation_energy_eV_per_atom": -2.087, "structure_is_from": "the Materials Project"}], "energy_above_that_mixture_meV_per_atom": -99}, "measured": ["Measured on GaSbO4 (tetragonal, P42/mnm): density 6.54 g/cm³ (powder, experimental density).", "Measured on GaSbO4 (rutile, P42/mnm): density 6.54 g/cm³.", "Measured on GaSbO4 (tetragonal, P42/mnm): density 6.57 g/cm³."], "structure": {"cell": {"a": 6.38, "b": 6.614, "c": 3.063}, "sites": [["Ga", "2a", 0, 0, 0], ["Sb", "2c", 0.5, 0, 0.5], ["O", "4h", 0.1935, 0, 0.5], ["O", "4i", 0, 0.3052, 0]], "relaxed_in": "r²SCAN", "before_relaxation": {"source": "a calculated one from the Materials Project", "space_group": "Cmmm", "cell": {"a": 6.388, "b": 6.613, "c": 3.065}, "sites": [["Ga", "2a", 0, 0, 0], ["Sb", "2c", 0.5, 0, 0.5], ["O", "4h", 0.1937, 0, 0.5], ["O", "4i", 0, 0.3053, 0]]}}, "notes_on_the_results": {"notes": ["Through its 6 O, Ga shares edges with 2 Ga, and corners with 8 Sb. Through its 6 O, Sb shares edges with 2 Sb, and corners with 8 Ga.", "Another structure of this formula, one from OQMD in space group I4_1md, lies 3 meV per atom below the crystal, which counts as a tie, and has nearly the same volume.", "No moments survive from a start with parallel spins.", "The band gap is direct, at Γ."]}, "run_times": {"relaxation_and_ground_state": ["r²SCAN single point, 3 runs (6 atoms): from 3 s (90 k-points) to 16 s (576 k-points) on 4 vCPUs, summing to 24 s.", "r²SCAN relaxation (6 atoms, 128 k-points, 7 steps): 9 s on 4 vCPUs (Intel Xeon Platinum 8488C).", "r²SCAN single point with band energies, 2 runs (6 atoms, 128 k-points): 4 s (bands at 4 k-points) and 22 s (bands at 154 k-points) on 4 vCPUs.", "r²SCAN+SOC single point with band energies (6 atoms, 90 k-points, bands at 9 k-points): 5 s on 4 vCPUs (Intel Xeon 6975P-C).", "Together these used 4.3 vCPU-minutes."]}}